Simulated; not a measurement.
{"material": "amorphous SiO₂/largely crystalline HfO₂ with an oxide layer of 75% Na and 25% Mo", "family": "dipole layers between amorphous silica and largely crystalline hafnia", "design": {"dopant": "Na", "codopant": "Mo", "share": 25}, "added_cations_1e14_per_cm2": {"Mo": 1.81, "Na": 5.44}, "method": "Learned potentials made this structure. NEP89 quenched the two films, and PET-MAD relaxed them, and then, with every mass set to 25 u, melted the middle of the stack at 5000 K, held it at 3200 K for 4.5 ps, cooled it to 1400 K in 9 ps and then to 100 K, and relaxed it. r²SCAN at 500 eV (PAW, Γ point, dipole correction) then relaxed it for up to 12 steps, towards 0.12 eV/Å. Atoms tagged 0 stayed where the potentials put them, and those tagged 2 moved as one body. The undoped stacks' and crystalline oxides' values were calculated beforehand in the DFT code, with the same PAW files. A threshold shift is the vacuum step of a blank, which is the same stack with a layer of HfO₂, less this stack's.", "check_against_measurements": "This method missed its check: for six elements, differences between mean shifts were 0.32 V off, where 0.25 was allowed and predicting no change gives 0.44. That supports a large change's direction, and not its size. The other quantities are unchecked. No measured shift was compared for Mo. No measured shift was compared for Na.", "limits": "There is no silicon channel, gate metal or fixed charge, and the layer was put at the interface by hand. The potentials have no explicit long-range electrostatics. PET-MAD's energies favour large dipoles more than r²SCAN's do, so it probably exaggerates differences between layers. The slab's free faces can set its gap. The melt's height is fixed by an assumed volume for each oxide, which the added thickness mostly repeats.", "note": "This is one small glass. Its step scatters from glass to glass by 0.6 to 1.2 V, depending on the layer, so only the mean of many is a prediction. A state's shares are as the DFT code divides it among the atoms, and another division would give other shares.", "zero_of_the_shifts": "The blank only adds HfO₂ to HfO₂, which should shift nothing, yet its vacuum step lies 0.26 ± 0.05 V from that of the stack with no layer, for an unknown cause. So the zero of these shifts is unsure by about that much, and those from the blank were mostly more negative than the measured ones.", "threshold_shift_of_all_cells_V": {"mean": -1.388, "standard_error": 0.07, "cells": 127, "mean_from_the_stack_with_no_layer": -1.122}, "r2SCAN": {"vacuum_step_hafnia_less_silica_eV": -1.163, "slab_gap_eV": 2.575, "highest_filled_state_shares": {"Si": 0.0, "O": 0.95, "Hf": 0.04, "Mo": 0.0, "Na": 0.0}, "lowest_empty_state_shares": {"Si": 0.01, "O": 0.39, "Hf": 0.03, "Mo": 0.57, "Na": 0.0}, "threshold_shift_V": -0.92, "largest_force_left_eV_per_angstrom": 0.076, "dopants": {"Mo": {"effective_coordination_number": 3.96, "oxygen_bond_angstrom": 1.771, "share_of_its_oxygens_on_Si": 0.12, "share_of_its_oxygens_on_Hf": 0.62}, "Na": {"effective_coordination_number": 4.43, "oxygen_bond_angstrom": 2.424, "share_of_its_oxygens_on_Si": 0.42, "share_of_its_oxygens_on_Hf": 0.71}}, "Si_O_Si_bridges": 44, "oxygens_on_one_Si": 9, "O_O_bonds": 0}, "structure_from_the_learned_potentials": {"cell_angstrom": [10.5, 10.5, 29.0], "elements": "Si Si Si O O Si O Si O O O O O Si O Si O Si O O O Si O O Si O O O O O Si Si Si O Si Si O Si O O O O Si O Si O O O O O Si Si O O O Si Si O O O Si O O Si O O O O O O O O Hf O O O Hf O O O O O O O O O O O Hf Hf O O O O Hf O Hf Hf Hf Hf Hf O O O O Hf O Hf O Hf Hf O O O O Hf O O Hf O Hf Hf Hf O O Hf Hf O Hf Hf O O O O Hf O O O O O O O O O Mo O O Na O Na Na Na O O O Mo Na Na O O O", "tags": "10000010011110101010001000001111110011000001101000111111111011110110100012221221221222211111122111212121121212221121112221122111221221211122122111111111111111111", "positions_angstrom": [[4.186, 6.558, 13.305], [4.351, 6.326, 8.988], [2.448, 8.462, 8.14], [2.838, 4.144, 6.3], [7.627, 9.33, 5.442], [5.653, 1.527, 7.889], [5.232, 0.677, 9.17], [7.677, 0.293, 6.136], [6.146, 0.677, 6.57], [9.135, 7.8, 17.1], [6.264, 10.032, 16.875], [3.716, 6.059, 10.453], [4.408, 6.326, 14.89], [7.079, 5.138, 6.242], [8.088, 10.174, 12.005], [1.261, 4.443, 6.549], [1.669, 4.286, 10.698], [0.442, 7.311, 6.49], [4.198, 9.482, 10.913], [1.574, 8.473, 6.756], [0.241, 3.421, 5.748], [9.214, 2.897, 6.064], [6.721, 4.192, 10.432], [8.537, 1.519, 5.405], [8.112, 7.9, 6.072], [5.745, 7.101, 8.83], [7.882, 7.853, 7.693], [10.353, 6.924, 7.941], [9.511, 4.18, 10.046], [0.15, 10.458, 11.702], [0.008, 7.688, 9.428], [9.289, 10.235, 10.867], [6.927, 0.525, 12.912], [0.314, 6.338, 10.267], [7.291, 6.694, 8.682], [4.309, 4.074, 6.978], [1.97, 9.251, 15.85], [0.944, 10.494, 15.834], [3.362, 9.729, 8.488], [4.557, 2.524, 7.29], [8.149, 4.062, 5.68], [8.451, 0.153, 7.554], [8.473, 1.536, 8.422], [9.446, 8.771, 10.089], [3.887, 0.049, 9.756], [7.405, 5.312, 7.834], [1.389, 8.514, 9.364], [3.285, 7.091, 8.054], [7.002, 2.208, 8.492], [9.685, 7.836, 5.638], [4.12, 9.76, 12.536], [8.168, 4.842, 10.711], [8.017, 6.424, 10.116], [2.832, 5.73, 12.796], [8.141, 4.743, 12.349], [1.214, 0.343, 12.849], [3.17, 1.965, 11.768], [9.032, 0.988, 9.864], [1.735, 1.887, 12.561], [4.376, 4.826, 8.412], [2.983, 4.942, 11.381], [5.784, 9.848, 13.015], [3.851, 3.516, 11.72], [0.481, 4.8, 9.692], [0.984, 4.418, 8.169], [2.967, 1.299, 10.284], [3.345, 2.601, 18.225], [9.368, 2.627, 7.662], [2.456, 9.837, 12.892], [7.318, 6.586, 5.507], [1.026, 5.926, 5.912], [5.529, 4.662, 6.052], [2.652, 10.013, 19.823], [3.886, 6.379, 21.772], [6.373, 1.133, 23.531], [3.886, 9.878, 21.774], [6.12, 2.898, 19.323], [6.415, 6.379, 21.574], [1.168, 6.375, 21.595], [6.198, 3.986, 14.499], [6.372, 4.63, 23.529], [3.574, 1.125, 23.592], [6.699, 1.989, 12.307], [8.813, 8.127, 23.595], [1.128, 4.626, 23.552], [6.373, 8.135, 23.524], [9.142, 2.872, 21.78], [0.416, 0.254, 14.285], [6.693, 1.413, 16.309], [2.606, 8.186, 17.421], [5.622, 3.198, 17.219], [7.811, 9.12, 19.055], [5.273, 8.08, 19.917], [6.415, 9.886, 21.57], [2.425, 6.376, 23.175], [5.427, 5.864, 12.519], [0.952, 6.401, 19.47], [5.317, 4.893, 15.96], [10.26, 1.124, 22.075], [6.2, 3.949, 12.369], [7.666, 9.877, 23.159], [2.583, 5.034, 19.454], [1.169, 9.877, 21.594], [1.304, 9.487, 18.47], [1.831, 1.376, 16.145], [2.424, 2.874, 23.174], [7.169, 1.304, 18.378], [10.257, 4.624, 22.077], [10.182, 7.962, 19.921], [7.666, 6.377, 23.162], [2.424, 9.876, 23.175], [9.142, 9.875, 21.778], [7.823, 7.699, 14.588], [2.156, 1.319, 19.92], [6.417, 2.875, 21.572], [9.12, 2.419, 18.257], [4.167, 8.154, 13.142], [9.769, 0.9, 19.504], [7.665, 2.873, 23.161], [3.573, 8.126, 23.591], [5.004, 4.628, 22.056], [1.652, 3.231, 19.525], [4.23, 6.385, 19.416], [1.17, 2.87, 21.593], [3.888, 2.877, 21.776], [9.7, 9.573, 18.647], [6.023, 9.929, 18.897], [5.196, 4.648, 19.89], [5.003, 8.13, 22.053], [5.005, 1.128, 22.055], [3.912, 9.67, 18.274], [1.129, 8.127, 23.552], [8.812, 4.623, 23.593], [0.056, 4.651, 19.995], [10.258, 8.126, 22.077], [6.895, 5.955, 16.721], [10.09, 10.386, 16.716], [2.623, 7.689, 19.637], [1.129, 1.128, 23.552], [8.815, 1.123, 23.594], [7.914, 3.68, 19.15], [9.143, 6.376, 21.783], [3.572, 4.628, 23.59], [5.164, 1.084, 19.933], [8.364, 6.728, 15.96], [8.453, 2.411, 16.395], [0.499, 3.122, 17.937], [8.648, 3.545, 14.406], [3.299, 3.914, 15.779], [1.085, 4.909, 16.248], [7.77, 6.934, 19.817], [6.926, 7.715, 12.199], [4.606, 1.347, 15.715], [9.485, 5.488, 15.45], [4.187, 1.023, 12.563], [3.359, 2.296, 16.513], [5.51, 8.699, 15.169], [8.913, 9.712, 14.817], [7.382, 0.746, 14.465], [4.14, 6.712, 17.494], [1.224, 6.738, 17.527]]}, "structure_after_r2SCAN": {"cell_angstrom": [10.5, 10.5, 29.0], "elements": "Si Si Si O O Si O Si O O O O O Si O Si O Si O O O Si O O Si O O O O O Si Si Si O Si Si O Si O O O O Si O Si O O O O O Si Si O O O Si Si O O O Si O O Si O O O O O O O O Hf O O O Hf O O O O O O O O O O O Hf Hf O O O O Hf O Hf Hf Hf Hf Hf O O O O Hf O Hf O Hf Hf O O O O Hf O O Hf O Hf Hf Hf O O Hf Hf O Hf Hf O O O O Hf O O O O O O O O O Mo O O Na O Na Na Na O O O Mo Na Na O O O", "tags": "10000010011110101010001000001111110011000001101000111111111011110110100012221221221222211111122111212121121212221121112221122111221221211122122111111111111111111", "positions_angstrom": [[4.283, 6.484, 13.296], [4.351, 6.326, 8.988], [2.448, 8.462, 8.14], [2.838, 4.144, 6.3], [7.627, 9.33, 5.442], [5.653, 1.527, 7.889], [5.265, 0.654, 9.157], [7.677, 0.293, 6.136], [6.146, 0.677, 6.57], [9.572, 7.56, 16.833], [6.745, 9.736, 16.677], [3.72, 6.029, 10.452], [4.587, 6.232, 14.869], [7.079, 5.138, 6.242], [8.077, 10.085, 11.844], [1.261, 4.443, 6.549], [1.694, 4.264, 10.711], [0.442, 7.311, 6.49], [4.325, 9.43, 10.881], [1.574, 8.473, 6.756], [0.241, 3.421, 5.748], [9.214, 2.897, 6.064], [6.762, 4.144, 10.388], [8.537, 1.519, 5.405], [8.112, 7.9, 6.072], [5.745, 7.101, 8.83], [7.882, 7.853, 7.693], [10.353, 6.924, 7.941], [9.542, 4.154, 10.012], [0.155, 10.418, 11.688], [0.036, 7.659, 9.424], [9.325, 10.206, 10.802], [7.023, 0.434, 12.829], [0.336, 6.316, 10.268], [7.291, 6.694, 8.682], [4.309, 4.074, 6.978], [2.207, 8.907, 15.733], [1.267, 10.218, 15.754], [3.362, 9.729, 8.488], [4.557, 2.524, 7.29], [8.149, 4.062, 5.68], [8.451, 0.153, 7.554], [8.473, 1.536, 8.422], [9.471, 8.748, 10.032], [3.941, 0.004, 9.758], [7.405, 5.312, 7.834], [1.412, 8.488, 9.376], [3.285, 7.091, 8.054], [7.002, 2.208, 8.492], [9.685, 7.836, 5.638], [4.205, 9.679, 12.509], [8.196, 4.808, 10.669], [8.035, 6.404, 10.101], [2.905, 5.669, 12.82], [8.196, 4.701, 12.297], [1.277, 0.216, 12.802], [3.216, 1.891, 11.802], [9.092, 0.993, 9.836], [1.778, 1.783, 12.587], [4.376, 4.826, 8.412], [3.025, 4.895, 11.393], [5.86, 9.788, 13.004], [3.869, 3.45, 11.735], [0.511, 4.78, 9.7], [0.984, 4.418, 8.169], [3.019, 1.236, 10.314], [3.784, 2.197, 18.072], [9.368, 2.627, 7.662], [2.516, 9.713, 12.734], [7.318, 6.586, 5.507], [1.026, 5.926, 5.912], [5.529, 4.662, 6.052], [3.164, 9.574, 19.644], [4.364, 5.947, 21.602], [6.851, 0.7, 23.361], [4.364, 9.446, 21.604], [6.588, 2.519, 19.183], [6.894, 5.947, 21.404], [1.647, 5.943, 21.425], [6.409, 3.951, 14.407], [6.85, 4.198, 23.358], [4.052, 0.693, 23.422], [6.74, 1.91, 12.268], [9.291, 7.695, 23.424], [1.606, 4.193, 23.381], [6.851, 7.703, 23.354], [9.621, 2.44, 21.61], [0.585, 0.012, 14.276], [7.068, 1.185, 16.194], [2.973, 7.765, 17.21], [6.018, 2.922, 17.079], [8.256, 8.718, 18.874], [5.696, 7.679, 19.747], [6.893, 9.454, 21.4], [2.903, 5.944, 23.005], [5.484, 5.793, 12.455], [1.392, 5.952, 19.296], [5.544, 4.77, 15.952], [10.738, 0.692, 21.905], [6.267, 3.878, 12.343], [8.144, 9.445, 22.989], [3.032, 4.587, 19.322], [1.648, 9.445, 21.424], [1.752, 9.053, 18.327], [2.258, 1.044, 15.955], [2.903, 2.442, 23.004], [7.624, 0.937, 18.233], [10.736, 4.192, 21.907], [10.624, 7.517, 19.752], [8.144, 5.944, 22.992], [2.903, 9.444, 23.005], [9.62, 9.443, 21.608], [8.083, 7.488, 14.422], [2.631, 0.868, 19.741], [6.896, 2.443, 21.402], [9.568, 2.009, 18.089], [4.249, 8.082, 13.136], [10.232, 0.533, 19.456], [8.144, 2.441, 22.991], [4.051, 7.694, 23.421], [5.482, 4.196, 21.885], [2.098, 2.783, 19.354], [4.65, 5.962, 19.3], [1.648, 2.438, 21.422], [4.366, 2.445, 21.606], [10.154, 9.206, 18.591], [6.475, 9.533, 18.682], [5.65, 4.24, 19.746], [5.481, 7.698, 21.883], [5.484, 0.696, 21.885], [4.36, 9.195, 18.033], [1.607, 7.695, 23.382], [9.29, 4.191, 23.422], [0.503, 4.206, 19.823], [10.737, 7.694, 21.907], [7.246, 5.767, 16.61], [10.482, 10.214, 16.753], [3.046, 7.255, 19.432], [1.608, 0.696, 23.382], [9.294, 0.691, 23.423], [8.371, 3.298, 18.974], [9.621, 5.944, 21.612], [4.05, 4.196, 23.42], [5.608, 0.644, 19.747], [8.686, 6.496, 15.757], [8.84, 2.139, 16.247], [0.944, 2.701, 17.757], [8.816, 3.327, 14.22], [3.657, 3.641, 15.668], [1.301, 4.469, 16.025], [8.23, 6.492, 19.606], [7.133, 7.582, 12.157], [5.008, 1.032, 15.57], [9.748, 5.222, 15.214], [4.226, 0.946, 12.603], [3.763, 1.997, 16.346], [5.805, 8.554, 15.011], [9.082, 9.518, 14.953], [7.668, 0.616, 14.309], [4.568, 6.19, 17.373], [1.644, 6.286, 17.344]]}, "run_times": ["melt and quench of 2 cells with the learned potential PET-MAD, 64 runs (161 atoms): 1,928 to 7,036 s each on 4 vCPUs (AMD EPYC, Intel Xeon).", "r²SCAN relaxation, 127 runs (161 atoms): 103 to 718 s each on 16 vCPUs (AMD EPYC, Intel Xeon).", "HSE06 single point, 4 runs (161 atoms): 745 to 790 s each on 16 vCPUs (AMD EPYC, Intel Xeon)."]}